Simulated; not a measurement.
{"formula": "TiO2", "space_group": "I4_1/amd", "property": "point defect", "of": {"defect": "interstitial Al"}, "method": {"name": "HSE06 supercell at one k-point, with the atoms relaxed from where r²SCAN left them after a search in PBEsol, and corrected for its size, with r²SCAN's changes of energy in a larger supercell of 144 atoms", "program": "VASP 6.6.1, with our DFT code for the band gap and the permittivities, and pydefect 0.10.1 for the correction", "known_error": "This sort of defect wasn't checked systematically, but donors' levels deeper than 0.1 eV were 0.3 eV from measured ones on average, and anion vacancies' 0.5 eV; those tests had no larger supercell and no relaxation in the hybrid. This method failed a later check on impurities of many sorts, though it would have passed without the cases in Ge. It missed 11 of 52 measured levels, and we allowed at most a fifth. With each missed one put at a band edge, it was off by 17% of the gap on average, and a guess of mid-gap by 24%. That leaves out 54 more, which it hadn't settled or hadn't been run for. Of the 33 in hosts other than Ge it missed 2, and was off by 9%, against that guess's 24%."}, "notes": ["Charges from +3 to +1 were calculated, in a supercell of 72 atoms whose images lie 9.6 Å apart. There, at one mean-value k-point, away from Γ, VASP relaxed eight defect structures with PBEsol, and then, with r²SCAN, the best at each charge that the defect held. A relaxation stops, often at its first step in the second functional, once it is predicted to gain under 4 meV more in the first or 8 meV in the second, and that gain is counted. One that runs out of steps may have up to 50 meV left. The size correction (after Kumagai and Oba) uses a static permittivity of 27 to 57 by axis.", "Only its likeliest places were calculated, so a lower one may have been missed. Only the nearest neighbours are listed, so longer bonds may be left out.", "A shallow level's depth isn't the hybrid's own, since the model takes its mass and permittivity from the study in r²SCAN. In such a compound of Ti, HSE06's gap may be too wide as well as too narrow, and the levels' depths err with it.", "The remaining notes are on the crystal's structure and ground state.", "The gap in r²SCAN is typically 20 to 30% too narrow, by our tests."], "caution": "Some of these results are doubtful; see the notes after them.", "structure": {"origin_choice": 2, "cell": {"a": 3.778, "c": 9.583}, "sites": [["Ti", "4a", 0, 0.75, 0.125], ["O", "8e", 0, 0.25, 0.0823]], "relaxed_in": "r²SCAN", "starting_structure": "a measured one from the Crystallography Open Database"}, "values": {"host_band_gap_eV": 3.68, "stable_charges": [3, 2, 1, 0], "further_charges_may_be_stable": true, "transition_levels": [{"charges": "+3/+2", "above_valence_band_eV": 3.64, "below_conduction_band_eV": 0.04, "kind": "shallow donor"}, {"charges": "+2/+1", "above_valence_band_eV": 3.66, "below_conduction_band_eV": 0.02, "kind": "shallow donor"}, {"charges": "+1/0", "above_valence_band_eV": 3.68, "below_conduction_band_eV": 0.0, "kind": "shallow donor"}]}, "ground_state": {"method": "r²SCAN", "program": "our DFT code", "energy_above_hull_meV_per_atom": 0, "magnetic_order": "none"}, "notes_on_the_results": {"notes": ["VASP then relaxed the perfect cell and two of the defect's structures in HSE06, on the same lattice. The perfect cell's atoms moved by up to 0.01 Å, which gained 0.04 eV, and the defect's structures were given the same moves beforehand. The valence-band top is the perfect cell's highest level, moved by r²SCAN's step from its k-point to the true top. The gap of 3.68 eV is HSE06's by our DFT code on r²SCAN's structure, plus the 0.04 eV by which relaxing widened it at the cell's k-point.", "With r²SCAN, VASP also relaxed the states that are stable or nearly so in a larger supercell, of 144 atoms whose images lie 12.2 Å apart, and corrected them likewise. That changed their energies by +0.06 eV at +3. HSE06 wasn't run in that cell, and its energies at those charges are given the same changes.", "As the Fermi level rises through the gap, the defect's charge goes from +3 to +2, then +1, then 0. (+3/+2) is shallow: no deeper state of its electron was found, and a hydrogen-like model with a calculated band mass of 0.63 free-electron masses binds it by roughly 0.039 eV. (+2/+1) is shallow: no deeper state of its electron was found, and a hydrogen-like model with a calculated band mass of 0.63 free-electron masses binds it by roughly 0.017 eV. (+1/0) is shallow: no supercell had that charge, and a hydrogen-like model with a calculated band mass of 0.63 free-electron masses binds it by under 0.01 eV. No negative state was found to be stable in the gap.", "Counting from the valence-band top, the study from r²SCAN's energies, in HSE06's gap of 3.64 eV on r²SCAN's structure, has (+3/+2) shallow, about 0.039 eV from the conduction-band bottom by a hydrogen-like model; (+2/+1) shallow, about 0.017 eV from the conduction-band bottom by a hydrogen-like model; (+1/0) shallow, under 0.01 eV from the conduction-band bottom by a hydrogen-like model.", "At a charge of +3, it has 5 O at 1.81 to 1.85 Å.", "In HSE06 some of the charge is in a band at a charge of +2, so that state is left out.", "The defect's own relaxation in HSE06 gained 0.01 eV at +3.", "No run was made at a charge of 0, so a deeper state there isn't ruled out. No run was made at a negative charge, since the search stops where PBEsol shows no level of the defect's own for more electrons, so such a state isn't ruled out.", "These further numbers aren't settled. A state at a charge of +2 isn't counted, since some of the charge is in a band. If it is counted, then by HSE06's own states, at +3 and +2, (+3/+2) lies 0.16 eV inside the conduction band. The energy of so spread an electron depends on the cell. At its one k-point, the perfect crystal's lowest empty level lies 0.39 eV above the conduction-band bottom, and the electron gains up to 0.16 eV by exchange with itself.", "The functionals r²SCAN and HSE06 agree that this defect can turn positive (a donor level), and that it is stable at a charge of +3, +2, +1 and 0. A level counts here however deep it is, and needn't dope the crystal. Further charges may be stable in each. The defect has no settled list of charges in DD-RSH-CAM. Of the levels that can be compared, (+3/+2) differs most: r²SCAN, HSE06 and DD-RSH-CAM put it 99%, 99% and 89% of the way up their gaps, and differ by 10% of the gap. In r²SCAN and HSE06 it is taken as shallow, with a hydrogen-like model's depth. Levels that aren't settled in DD-RSH-CAM are left out of this comparison, and the functionals may differ more on those. These results aren't independent: each hybrid starts from r²SCAN's structures and spins and tries no other charge, and r²SCAN takes HSE06's band edges.", "Across a series of dopants between the atoms in this crystal, r²SCAN, HSE06 and DD-RSH-CAM mostly agree on the trend of the levels that all three give as values. Among 14 dopants, 55 pairs of those levels have the same charges and lie at least 5% of the gap apart in some functional, and all three put 48 of these pairs in the same order. That leaves out any level that one of them doesn't settle, on which they may agree less. On whether a dopant can turn positive, negative, both or neither anywhere in the gap, they agree for 9 of the 9 whose stable charges all three give."]}, "run_times": {"this_property": ["Our DFT code, r²SCAN single point (6 atoms, 147 k-points): 3 s on 4 vCPUs (AMD EPYC).", "Our DFT code, HSE06 single point with band energies (6 atoms, 147 k-points, bands at 5 k-points): 23 s on 16 vCPUs (AMD EPYC).", "Our DFT code, r²SCAN single point with band energies (6 atoms, 243 k-points, bands at 4 k-points): 7 s on 4 vCPUs (AMD EPYC).", "Our DFT code, r²SCAN DFPT Γ-point phonons, permittivity and Born charges with their ground state (6 atoms, 200 k-points, further k-points of its own for the field's response): 23 s on 4 vCPUs (Intel Xeon).", "pydefect, finite-size charge corrections, 15 runs: 2 to 4 s each on 4 vCPUs (AMD EPYC), summing to 40 s.", "Its runs, timed or not, include those on the perfect crystal, and the semilocal search for the defect's structures."]}}